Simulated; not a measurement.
{"fragment": "ring-C6", "formula": "C6", "abbreviations": {"ring-C6": "a ring of bare carbon atoms, C6"}, "face": "RuAl(100)", "about": "Part of a survey of atoms and small clusters of C, B, Si and P, some with N or O, which a precursor or co-reactant might leave in the thermal atomic layer deposition of RuAl on itself. The slab was cut from the crystal at rev-vdW-DF2's lattice (a = 2.993 Å), and is 8.8 Å thick, with its lowest 57% of atoms held and Al outermost. In rev-vdW-DF2 it had the lowest surface energy of 8 endings of 5 low-index faces that aren't polar, each in its smallest cell, at chemical potentials midway between those of the film's equilibria with its two neighbouring solids. In rev-vdW-DF2's tests of this slab with Cl, CO and an adatom, a finer k-mesh than the energies' moved an energy of adsorption by up to 0.02 eV (0.9%), a wider cell (where the site was the same) by 0.02 eV (0.9%), and more held layers by 0.02 eV (1.2%), where the percentages are of those energies' mean size.", "method": "Plane-wave PAW DFT. rev-vdW-DF2 made the structures and vibrations, from starts that learned potentials proposed, and r²SCAN+rVV10, optB88-vdW and RPBE are single points on those structures. optB88-vdW is close kin to rev-vdW-DF2, so their agreement shows little, and RPBE has no dispersion, so it binds large fragments too weakly. A star marks what is adsorbed. Each fragment is alone in its cell on a clean face, where a film that grows is crowded and rough. Energies are electronic, with no zero-point energy unless they say so. The slab is Al48Ru36, with its lowest 48 atoms held, in a cell of 1.07 nm² by 25 Å, with a dipole correction. Its k-mesh is 2×2 shifted for structures and 3×3 for energies, which are extrapolated from a Gaussian smearing of 0.2 eV. Each energy had a search for lower electronic states. rev-vdW-DF2's also tested for a magnet, and the other methods have spin only where it found one. Free molecules and solids were relaxed in rev-vdW-DF2 too, in cells and meshes of their own, and each method has one cutoff for them and the slab. Atoms count as bonded within 1.22 times the sum of their covalent radii plus 0.1 Å, and hollows of different stacking aren't told apart. Wavenumbers are with the slab held still, so by the reduced mass the stretch of a bond to one of its atoms is too low, by up to about half where that atom is much the lighter.", "search": "The learned potential PET-MAD relaxed 112 starts, which were made by docking it at random sites. It then tried 96 changes to the lowest. Another learned potential relaxed 144 more starts. DFT relaxed 5 of the proposed structures.", "known_errors": ["Against 9 binding energies of H, O and small molecules on Ru, Rh and Ir, derived from measurements, the mean absolute error was 0.33 eV (29% of the mean size) in rev-vdW-DF2, 0.49 (43%) in r²SCAN+rVV10, 0.33 (29%) in optB88-vdW and 0.29 (25%) in RPBE. In rev-vdW-DF2, all of them were too strong. RPBE's error is mostly that of NH₃ and two alkanes, which it binds too weakly or not at all. In rev-vdW-DF2, 7 differences between them of over 0.2 eV (0.61 on average) were 25% off, and 100% had the right sign. So rev-vdW-DF2 missed our pass mark (0.2 eV and 25%, with differences under 50% off and 85% right in sign). Trends between faces are barely tested. No measured case had a halogen, a precursor or a large ligand, or was on Mo or a compound.", "No measured case had B, Si, P, a bare cluster or a C–C scission, and the error in an energy of formation grows with each atom.", "A random 75 early fragments were searched again, about three times as hard and from another seed. In rev-vdW-DF2 that found a state over 0.1 eV lower (3% of a mean formation energy) in 6 of them, by at most 0.8 eV. The larger ones among them had had about 50 to 65 starts on PET-MAD, where later ones have 112."], "first_starts_that_became_something_else_on_PET-MAD": {"[C]1[C][C]2[C][C]2[C]1*": 28, "[C]1[C][C]2[C][C][C]12*": 6, "[C][C][C]1[C]2[C][C]12*": 1}, "formation_energy_eV": {"reaction": "6 CH4(g) → ring-C6* + 12 H2(g)", "rev-vdW-DF2": 13.06, "r²SCAN+rVV10": 14.47, "optB88-vdW": 13.0, "RPBE": 14.61, "range": "1.61 eV, 12% of their mean size (1.47 eV without RPBE)", "signs": "agree"}, "formation_energy_per_atom_eV": {"rev-vdW-DF2": 2.18, "r²SCAN+rVV10": 2.41, "optB88-vdW": 2.17, "RPBE": 2.44}, "in_rev-vdW-DF2": {"bonded": "C to 2 Al (×2); C to 2 Al and 1 Ru (×2)", "bonds_to_the_slab_Å": {"C1–Al(s)": [2.08, 2.53], "C2–Al(s)": [2.07, 2.12], "C2–Ru(s)": [2.23], "C3–Al(s)": [2.07, 2.12], "C3–Ru(s)": [2.23], "C4–Al(s)": [2.08, 2.53]}, "own_bonds_Å": {"C1–C2": 1.49, "C2–C3": 1.48, "C3–C4": 1.49, "C4–C5": 1.4, "C1–C6": 1.4, "C5–C6": 1.27}, "bader_charge_e": -2.99, "bader_charges_e": {"C1": -0.56, "C2": -0.77, "C3": -0.77, "C4": -0.56, "C5": -0.17, "C6": -0.17}, "work_function_eV": {"clean": 3.36, "with_it": 4.18}, "d_band_centre_of_the_bonded_atoms_when_clean_eV": -1.24, "largest_move_of_a_slab_atom_Å": 0.3, "wavenumbers_cm-1": "125 180 249 274 313 367 408 465 512 632 656 766 828 974 976 1062 1238 1755", "poses_and_their_eV_above_it_on_the_structures_mesh": [["C to 2 Al (×2); C to 2 Al and 1 Ru (×2)", 0.0], ["C to 1 Al (×2); C to 2 Al (×2)", 0.12], ["C to 1 Al (×2); C to 2 Al (×2)", 0.16], ["C to 2 Al (×4); C to 1 Al (×2)", 0.27]], "structure_Å": "C1 0.00 0.00 1.75; C2 1.17 0.31 0.89; C3 2.40 -0.51 0.89; C4 2.56 -1.71 1.75; C5 1.54 -1.62 2.69; C6 0.48 -0.91 2.69; Al(s) -1.41 0.37 0.26; Al(s) 0.87 -1.48 -0.11; Ru(s) 0.66 0.81 -1.22; Al(s) 2.78 1.39 0.04; Ru(s) 3.06 -0.79 -1.22; Al(s) 3.44 -2.87 0.26"}, "run_times": ["a search for a fragment's poses with the learned potential PET-MAD (90 atoms): 531 s on 16 vCPUs (Intel Xeon).", "relaxations with a learned potential, and not DFT (90 atoms): 20 s on one shared H100.", "rev-vdW-DF2 relaxation of a slab, 6 runs (84 to 90 atoms): 28 to 479 s each on 16 vCPUs (AMD EPYC, Intel Xeon).", "rev-vdW-DF2 single point on a slab, with a search for lower electronic states, 3 runs (84 to 90 atoms): 19 to 323 s each on 16 vCPUs (AMD EPYC, Intel Xeon).", "r²SCAN+rVV10 single point on a slab, with a search for lower electronic states, 2 runs (84 to 90 atoms): 89 to 127 s each on 16 vCPUs (AMD EPYC).", "optB88-vdW single point on a slab, with a search for lower electronic states, 2 runs (84 to 90 atoms): 42 to 45 s each on 16 vCPUs (AMD EPYC).", "RPBE single point on a slab, with a search for lower electronic states, 2 runs (84 to 90 atoms): 21 to 49 s each on 16 vCPUs (AMD EPYC, Intel Xeon).", "rev-vdW-DF2 force constants of an adsorbate by finite differences in the DFT code (90 atoms): 638 s on 16 vCPUs (Intel Xeon)."]}